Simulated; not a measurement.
{"material": "amorphous Si₀.₆Ti₀.₄O₂ on Si", "family": "amorphous insulators on silicon, germanium and other cubic channels", "design": {"channel": "Si", "host": "Si", "guest": "Ti", "share": 0.4, "nitrogen": 0}, "what": "one periodic stack of amorphous Si₀.₆Ti₀.₄O₂ and Si(001), with two interfaces", "formula": "Ti16O96Si112", "method": "A stack is periodic, with two abrupt interfaces on Si(001), and has no native oxide, interlayer, hydrogen or fixed charge. The insulator has just enough extra anions to take the electrons of the faces' cut bonds. The insulator was melted and quenched between the faces by the learned potential PET-MAD, with every mass set to 25 u, under restraints that keep the channel whole, its back bonds free of anions, the anions apart and the film unpolarised. Then r²SCAN relaxed it for up to about eight steps at one k-point, with the channel's inner planes held, and lined up the two sides by the potentials at their atoms. The insulator's edges are medians over 6 cells of the glass alone, which PET-MAD quenched and r²SCAN relaxed. They are from PBE0 with 1/ε∞ of exact exchange, in one snapshot of PET-MAD's zero-point and 300 K vibrations. The channel's edges are HSE06's at r²SCAN's lattice, with the valence edge raised as spin–orbit coupling raises r²SCAN's. The code is our DFT code, but for the channel's lattice and spin–orbit shift and the glass's ε∞, which are VASP's.", "check_against_measurements": {"summary": "This method failed its check, against internal photoemission from one group on 12 channels and photoemission from seven groups on silicon. Between channels, a change in the insulator's conduction edge over the channel's valence edge was 0.68 eV off (root mean square), where 0.5 was allowed and predicting no change gives 0.70. A change of insulator was 0.69 eV off for electrons, against 0.64, and 0.87 for holes, against 0.92. Without silica, both were about twice as far off as predicting no change. Against internal photoemission, the conduction edges of insulators other than silica lay 0.5 eV too low on silicon, on average, and 0.5 eV too high on germanium. Barriers for holes were 0.7 eV too high on average, and Al₂O₃'s and HfO₂'s on silicon 0.9 to 2.3 eV too high. Nine of the alloy channels weren't compared, SiGe among them. The channel's gap, which the barrier for electrons subtracts, is unchecked, as are the density, the permittivity and the bonds.", "properties": {}}, "caveats": ["The potential feels no long-range field, and it sets where the ions near the interface end up, and so the interface's dipole. Melting eight pairs again in r²SCAN moved their mean barriers by up to 0.7 eV, and the standard errors leave that out.", "A stack has a gap if r²SCAN gives it over 0.3 eV at its one k-point. The others are averaged in, and the mean is unsound if they are the majority.", "By our own rule, a cell is partly crystallised if its cations' strongest Bragg peak is over half a perfect crystal's. Glassy ones have 0.15 to 0.4 of it, and some lie between.", "The hybrid's gaps of these glasses can miss those of real films by about 2 eV either way. Silica's is 9.9 eV against a measured 8.9 (Afanas'ev and Stesmans, 2000)."], "against_photoemission": "This very pair wasn't compared. In the check's Si₀.₆Hf₀.₄O₂ on Si, the insulator's conduction edge over the channel's valence edge is 0.28 eV above one group's measured value, and the barrier for holes is 1.22 eV above one group's measured value. In the check's SiO₂ on Si, the insulator's conduction edge over the channel's valence edge is 0.11 eV below the median of 3 series of measurements (whose values span 0.2 eV), and the barrier for holes is 1.13 eV above the median of 5 series of measurements (whose values span 0.5 eV). This design may miss by another amount.", "this_stack": {"electron_barrier_ev": 1.463, "hole_barrier_ev": 4.487, "r2scan_gap_at_one_k_point_ev": 0.629}, "mean_of_all_stacks": {"electron_barrier_ev": null, "hole_barrier_ev": null, "percent_with_a_gap": 40.0}, "partly_crystallised": false, "strongest_bragg_peak_of_the_cations": 0.213, "mean_atom_of_the_channel_faces": {"bonds_to_insulator_anions": 2.0, "bonds_to_insulator_cations": 0.0, "bonds_along_the_face": 0.0, "share_with_under_four_bonds": 0.0}, "largest_force_left_ev_angstrom": 0.087, "quench_ps": 13.8, "structure_from_learned_potential": {"lattice_angstrom": [[10.88, 0.0, 0.0], [0.0, 10.88, 0.0], [0.0, 0.0, 32.407]], "sites_fractional": [["Si", 0.9844, 0.9865, 0.4183], ["Si", 0.2821, 0.2696, 0.4209], ["Si", 0.0171, 0.5329, 0.4168], ["Si", 0.2484, 0.7087, 0.4236], ["Si", 0.5348, 0.0265, 0.4234], ["Si", 0.7274, 0.2492, 0.4219], ["Si", 0.4825, 0.4802, 0.4184], ["Si", 0.7881, 0.7717, 0.4156], ["Si", 0.1278, 0.3753, 0.3813], ["Si", 0.3858, 0.1252, 0.3799], ["Si", 0.1424, 0.8752, 0.3835], ["Si", 0.3757, 0.6167, 0.375], ["Si", 0.6267, 0.3799, 0.376], ["Si", 0.8743, 0.1342, 0.3801], ["Si", 0.6308, 0.8782, 0.3802], ["Si", 0.8885, 0.6363, 0.371], ["Si", 0.0025, 0.253, 0.3376], ["Si", 0.2557, 0.0022, 0.3382], ["Si", 0.0152, 0.7638, 0.3345], ["Si", 0.2472, 0.4955, 0.335], ["Si", 0.5027, 0.2512, 0.3354], ["Si", 0.7516, 0.0043, 0.3367], ["Si", 0.5029, 0.7524, 0.3374], ["Si", 0.7543, 0.5049, 0.3351], ["Si", 0.125, 0.125, 0.2938], ["Si", 0.375, 0.375, 0.2938], ["Si", 0.125, 0.625, 0.2938], ["Si", 0.375, 0.875, 0.2938], ["Si", 0.625, 0.125, 0.2938], ["Si", 0.875, 0.375, 0.2938], ["Si", 0.625, 0.625, 0.2938], ["Si", 0.875, 0.875, 0.2938], ["Si", 0.0, 0.0, 0.2518], ["Si", 0.25, 0.25, 0.2518], ["Si", 0.0, 0.5, 0.2518], ["Si", 0.25, 0.75, 0.2518], ["Si", 0.5, 0.0, 0.2518], ["Si", 0.75, 0.25, 0.2518], ["Si", 0.5, 0.5, 0.2518], ["Si", 0.75, 0.75, 0.2518], ["Si", 0.125, 0.375, 0.2098], ["Si", 0.375, 0.125, 0.2098], ["Si", 0.125, 0.875, 0.2098], ["Si", 0.375, 0.625, 0.2098], ["Si", 0.625, 0.375, 0.2098], ["Si", 0.875, 0.125, 0.2098], ["Si", 0.625, 0.875, 0.2098], ["Si", 0.875, 0.625, 0.2098], ["Si", 0.0, 0.25, 0.1679], ["Si", 0.25, 0.0, 0.1679], ["Si", 0.0, 0.75, 0.1679], ["Si", 0.25, 0.5, 0.1679], ["Si", 0.5, 0.25, 0.1679], ["Si", 0.75, 0.0, 0.1679], ["Si", 0.5, 0.75, 0.1679], ["Si", 0.75, 0.5, 0.1679], ["Si", 0.125, 0.125, 0.1259], ["Si", 0.375, 0.375, 0.1259], ["Si", 0.125, 0.625, 0.1259], ["Si", 0.375, 0.875, 0.1259], ["Si", 0.625, 0.125, 0.1259], ["Si", 0.875, 0.375, 0.1259], ["Si", 0.625, 0.625, 0.1259], ["Si", 0.875, 0.875, 0.1259], ["Si", 0.9921, 0.0081, 0.084], ["Si", 0.2445, 0.254, 0.087], ["Si", 0.0006, 0.5027, 0.084], ["Si", 0.2444, 0.7537, 0.0833], ["Si", 0.5036, 0.9926, 0.0828], ["Si", 0.7425, 0.2566, 0.0831], ["Si", 0.4912, 0.5098, 0.0849], ["Si", 0.7534, 0.7419, 0.0814], ["Si", 0.1215, 0.3752, 0.0437], ["Si", 0.3692, 0.1272, 0.0487], ["Si", 0.1212, 0.885, 0.0433], ["Si", 0.3617, 0.6246, 0.0406], ["Si", 0.6157, 0.3902, 0.0434], ["Si", 0.8596, 0.1275, 0.0403], ["Si", 0.6211, 0.8572, 0.0383], ["Si", 0.8852, 0.6176, 0.0371], ["Si", 0.0093, 0.2377, 0.0031], ["Si", 0.2244, 0.0387, 0.0046], ["Si", 0.9818, 0.7856, 0.9999], ["Si", 0.2647, 0.471, 0.9999], ["Si", 0.4693, 0.2704, 0.0089], ["Si", 0.7591, 0.9748, 0.9989], ["Si", 0.4823, 0.737, 0.9946], ["Si", 0.7512, 0.4894, 0.9963], ["O", 0.9312, 0.6001, 0.6931], ["O", 0.6434, 0.2134, 0.908], ["O", 0.4758, 0.8512, 0.6775], ["Si", 0.8329, 0.6376, 0.7796], ["Ti", 0.1235, 0.1338, 0.4986], ["O", 0.51, 0.6374, 0.9572], ["O", 0.3303, 0.2425, 0.6306], ["O", 0.1948, 0.3091, 0.7403], ["O", 0.7476, 0.6621, 0.82], ["O", 0.5847, 0.8411, 0.8258], ["O", 0.815, 0.9717, 0.5713], ["Si", 0.692, 0.1841, 0.6624], ["O", 0.7488, 0.6907, 0.4551], ["O", 0.3824, 0.3755, 0.4348], ["Ti", 0.2815, 0.6766, 0.5893], ["Ti", 0.951, 0.0565, 0.697], ["Ti", 0.0575, 0.8049, 0.6295], ["O", 0.336, 0.0905, 0.6948], ["Ti", 0.7919, 0.0817, 0.7854], ["O", 0.4166, 0.0246, 0.6228], ["O", 0.2213, 0.6635, 0.8099], ["O", 0.8948, 0.3714, 0.5667], ["O", 0.8362, 0.7524, 0.7483], ["O", 0.3951, 0.7928, 0.6032], ["Ti", 0.7947, 0.3637, 0.7346], ["O", 0.1273, 0.6227, 0.4348], ["Si", 0.5136, 0.4061, 0.5661], ["O", 0.0772, 0.3737, 0.8894], ["O", 0.0718, 0.0358, 0.8274], ["O", 0.2233, 0.1375, 0.5638], ["Ti", 0.8574, 0.7514, 0.6892], ["O", 0.3164, 0.6475, 0.5365], ["O", 0.3475, 0.7167, 0.4604], ["O", 0.0534, 0.2665, 0.5185], ["Ti", 0.4527, 0.652, 0.5044], ["Si", 0.5614, 0.8872, 0.7789], ["O", 0.984, 0.1471, 0.8942], ["Ti", 0.1135, 0.8029, 0.907], ["O", 0.9759, 0.8977, 0.6889], ["O", 0.1835, 0.0375, 0.7576], ["O", 0.3553, 0.457, 0.7781], ["Si", 0.5921, 0.927, 0.507], ["O", 0.8697, 0.8789, 0.9868], ["O", 0.6955, 0.7503, 0.6805], ["Ti", 0.1743, 0.5047, 0.9008], ["O", 0.275, 0.03, 0.9575], ["O", 0.9158, 0.4949, 0.4508], ["Ti", 0.7731, 0.3321, 0.5274], ["O", 0.055, 0.1873, 0.6864], ["O", 0.5036, 0.6181, 0.8291], ["O", 0.5031, 0.9789, 0.4699], ["O", 0.7747, 0.5122, 0.7586], ["O", 0.9737, 0.6175, 0.7971], ["O", 0.4829, 0.0147, 0.9153], ["O", 0.7493, 0.3621, 0.9676], ["Si", 0.3386, 0.3489, 0.7446], ["O", 0.4342, 0.9611, 0.7743], ["O", 0.5432, 0.7886, 0.5161], ["O", 0.3697, 0.3672, 0.9892], ["Si", 0.4757, 0.889, 0.6289], ["Si", 0.6791, 0.0125, 0.5879], ["O", 0.067, 0.7664, 0.959], ["Ti", 0.4373, 0.4865, 0.657], ["O", 0.0112, 0.0539, 0.4636], ["Si", 0.023, 0.302, 0.568], ["O", 0.7418, 0.3334, 0.4641], ["O", 0.5029, 0.611, 0.6869], ["O", 0.4013, 0.226, 0.7645], ["Si", 0.4097, 0.1369, 0.6549], ["O", 0.6203, 0.4599, 0.9082], ["Si", 0.0721, 0.9776, 0.7817], ["O", 0.8913, 0.8738, 0.4298], ["O", 0.0746, 0.8311, 0.7809], ["O", 0.588, 0.0185, 0.5473], ["O", 0.5587, 0.7698, 0.7481], ["O", 0.7622, 0.5061, 0.5179], ["O", 0.2085, 0.5141, 0.9559], ["O", 0.6713, 0.9848, 0.7685], ["Si", 0.9678, 0.0329, 0.8633], ["O", 0.9931, 0.9055, 0.8878], ["O", 0.1304, 0.7427, 0.5836], ["O", 0.7354, 0.5991, 0.9612], ["Si", 0.6239, 0.5995, 0.9272], ["Ti", 0.3502, 0.561, 0.8202], ["Si", 0.366, 0.9363, 0.9338], ["Ti", 0.3422, 0.0776, 0.7495], ["O", 0.5346, 0.423, 0.6156], ["O", 0.3193, 0.5446, 0.6244], ["O", 0.6195, 0.9051, 0.616], ["O", 0.1046, 0.6506, 0.8865], ["O", 0.6264, 0.318, 0.5499], ["O", 0.6386, 0.6986, 0.8908], ["O", 0.3933, 0.3847, 0.7001], ["Si", 0.0799, 0.5863, 0.6923], ["O", 0.2341, 0.1934, 0.4618], ["O", 0.6325, 0.1379, 0.4321], ["O", 0.1081, 0.4423, 0.6806], ["O", 0.9566, 0.3464, 0.7346], ["O", 0.0054, 0.1754, 0.5945], ["O", 0.8372, 0.0461, 0.8385], ["Si", 0.0974, 0.0627, 0.5831], ["O", 0.7571, 0.2366, 0.7711], ["O", 0.1105, 0.1309, 0.9965], ["O", 0.9031, 0.7629, 0.6317], ["O", 0.5517, 0.5424, 0.458], ["Si", 0.2768, 0.2706, 0.5847], ["Si", 0.7101, 0.3438, 0.9188], ["Ti", 0.7492, 0.5243, 0.4659], ["O", 0.5148, 0.53, 0.5396], ["O", 0.1103, 0.9717, 0.6203], ["Si", 0.1, 0.6828, 0.7814], ["O", 0.5458, 0.172, 0.6721], ["O", 0.6981, 0.1412, 0.6137], ["O", 0.7327, 0.3158, 0.6828], ["Si", 0.5851, 0.1052, 0.9367], ["O", 0.9804, 0.2947, 0.958], ["O", 0.1353, 0.6213, 0.7375], ["Si", 0.6201, 0.7029, 0.8407], ["Ti", 0.8643, 0.0111, 0.5198], ["O", 0.8383, 0.3437, 0.8935], ["O", 0.0506, 0.0093, 0.5379], ["O", 0.138, 0.6889, 0.662], ["Si", 0.0819, 0.3201, 0.7084], ["O", 0.2766, 0.8597, 0.9031], ["O", 0.8218, 0.1649, 0.5184], ["O", 0.9451, 0.0373, 0.7581], ["O", 0.415, 0.8496, 0.9709], ["O", 0.6971, 0.0242, 0.9558], ["Si", 0.9706, 0.2886, 0.9081], ["O", 0.7375, 0.9309, 0.4932], ["O", 0.3079, 0.4894, 0.8692], ["Si", 0.5584, 0.7436, 0.6986], ["O", 0.7916, 0.0897, 0.6854], ["O", 0.3852, 0.3288, 0.5577], ["O", 0.1536, 0.358, 0.5846], ["O", 0.5205, 0.1811, 0.9731]]}, "structure_after_r2scan": {"lattice_angstrom": [[10.88, 0.0, 0.0], [0.0, 10.88, 0.0], [0.0, 0.0, 32.407]], "sites_fractional": [["Si", 0.9821, 0.9803, 0.4168], ["Si", 0.2805, 0.2665, 0.4191], ["Si", 0.0182, 0.532, 0.4163], ["Si", 0.248, 0.7066, 0.4221], ["Si", 0.5334, 0.0246, 0.4217], ["Si", 0.7267, 0.2434, 0.4204], ["Si", 0.48, 0.4753, 0.4175], ["Si", 0.7864, 0.7672, 0.4143], ["Si", 0.126, 0.3734, 0.3812], ["Si", 0.3851, 0.1233, 0.3788], ["Si", 0.1432, 0.874, 0.3835], ["Si", 0.3755, 0.6144, 0.3744], ["Si", 0.6274, 0.3777, 0.3757], ["Si", 0.8738, 0.1301, 0.3795], ["Si", 0.6299, 0.8755, 0.3798], ["Si", 0.8893, 0.6337, 0.3704], ["Si", 0.0014, 0.2515, 0.3371], ["Si", 0.2546, 0.001, 0.3374], ["Si", 0.0153, 0.7634, 0.3342], ["Si", 0.2459, 0.4939, 0.3347], ["Si", 0.5021, 0.2504, 0.3348], ["Si", 0.75, 0.0023, 0.3362], ["Si", 0.5018, 0.7509, 0.3368], ["Si", 0.754, 0.5038, 0.3347], ["Si", 0.125, 0.125, 0.2938], ["Si", 0.375, 0.375, 0.2938], ["Si", 0.125, 0.625, 0.2938], ["Si", 0.375, 0.875, 0.2938], ["Si", 0.625, 0.125, 0.2938], ["Si", 0.875, 0.375, 0.2938], ["Si", 0.625, 0.625, 0.2938], ["Si", 0.875, 0.875, 0.2938], ["Si", 0.0, 0.0, 0.2518], ["Si", 0.25, 0.25, 0.2518], ["Si", 0.0, 0.5, 0.2518], ["Si", 0.25, 0.75, 0.2518], ["Si", 0.5, 0.0, 0.2518], ["Si", 0.75, 0.25, 0.2518], ["Si", 0.5, 0.5, 0.2518], ["Si", 0.75, 0.75, 0.2518], ["Si", 0.125, 0.375, 0.2098], ["Si", 0.375, 0.125, 0.2098], ["Si", 0.125, 0.875, 0.2098], ["Si", 0.375, 0.625, 0.2098], ["Si", 0.625, 0.375, 0.2098], ["Si", 0.875, 0.125, 0.2098], ["Si", 0.625, 0.875, 0.2098], ["Si", 0.875, 0.625, 0.2098], ["Si", 0.0, 0.25, 0.1679], ["Si", 0.25, 0.0, 0.1679], ["Si", 0.0, 0.75, 0.1679], ["Si", 0.25, 0.5, 0.1679], ["Si", 0.5, 0.25, 0.1679], ["Si", 0.75, 0.0, 0.1679], ["Si", 0.5, 0.75, 0.1679], ["Si", 0.75, 0.5, 0.1679], ["Si", 0.125, 0.125, 0.1259], ["Si", 0.375, 0.375, 0.1259], ["Si", 0.125, 0.625, 0.1259], ["Si", 0.375, 0.875, 0.1259], ["Si", 0.625, 0.125, 0.1259], ["Si", 0.875, 0.375, 0.1259], ["Si", 0.625, 0.625, 0.1259], ["Si", 0.875, 0.875, 0.1259], ["Si", 0.9932, 0.0072, 0.0842], ["Si", 0.2438, 0.2539, 0.0867], ["Si", 0.001, 0.5017, 0.0835], ["Si", 0.2461, 0.7518, 0.0837], ["Si", 0.5041, 0.9916, 0.083], ["Si", 0.7432, 0.256, 0.083], ["Si", 0.4931, 0.5076, 0.0848], ["Si", 0.7532, 0.7413, 0.0815], ["Si", 0.1191, 0.3727, 0.0422], ["Si", 0.3694, 0.1255, 0.0491], ["Si", 0.1232, 0.8831, 0.0439], ["Si", 0.3615, 0.621, 0.0408], ["Si", 0.6161, 0.3878, 0.0427], ["Si", 0.8589, 0.1251, 0.0403], ["Si", 0.6207, 0.8553, 0.0381], ["Si", 0.8844, 0.6171, 0.0367], ["Si", 0.0077, 0.2309, 0.002], ["Si", 0.2251, 0.0367, 0.0055], ["Si", 0.9835, 0.7843, 0.0009], ["Si", 0.2662, 0.467, 0.9999], ["Si", 0.4692, 0.2675, 0.009], ["Si", 0.7612, 0.9707, 0.9993], ["Si", 0.4826, 0.7323, 0.9949], ["Si", 0.7509, 0.4878, 0.9954], ["O", 0.919, 0.5718, 0.6876], ["O", 0.6432, 0.2065, 0.9081], ["O", 0.4759, 0.8326, 0.6729], ["Si", 0.8209, 0.6174, 0.776], ["Ti", 0.124, 0.1242, 0.4964], ["O", 0.51, 0.6328, 0.9571], ["O", 0.3276, 0.2243, 0.627], ["O", 0.1835, 0.2816, 0.7371], ["O", 0.7347, 0.6491, 0.8155], ["O", 0.5672, 0.8215, 0.8223], ["O", 0.8146, 0.9623, 0.567], ["Si", 0.684, 0.1636, 0.6604], ["O", 0.7438, 0.6838, 0.4532], ["O", 0.3794, 0.3719, 0.4342], ["Ti", 0.285, 0.6573, 0.5839], ["Ti", 0.9381, 0.0338, 0.6954], ["Ti", 0.0566, 0.7861, 0.627], ["O", 0.324, 0.0673, 0.6892], ["Ti", 0.7822, 0.0613, 0.7844], ["O", 0.4133, 0.0037, 0.6181], ["O", 0.209, 0.6346, 0.8067], ["O", 0.8925, 0.3587, 0.5653], ["O", 0.8301, 0.7278, 0.7428], ["O", 0.403, 0.7705, 0.598], ["Ti", 0.7857, 0.3421, 0.7327], ["O", 0.1271, 0.6225, 0.4346], ["Si", 0.5101, 0.3962, 0.5644], ["O", 0.0703, 0.38, 0.89], ["O", 0.0678, 0.0104, 0.8233], ["O", 0.2209, 0.1241, 0.5603], ["Ti", 0.8483, 0.7244, 0.6836], ["O", 0.3084, 0.628, 0.5313], ["O", 0.3475, 0.7144, 0.4593], ["O", 0.0515, 0.256, 0.5163], ["Ti", 0.453, 0.6427, 0.5012], ["Si", 0.5505, 0.8665, 0.775], ["O", 0.9904, 0.1511, 0.885], ["Ti", 0.114, 0.8027, 0.9082], ["O", 0.9646, 0.8779, 0.6847], ["O", 0.1671, 0.0088, 0.7506], ["O", 0.3424, 0.425, 0.7777], ["Si", 0.5873, 0.92, 0.504], ["O", 0.8732, 0.8777, 0.9861], ["O", 0.687, 0.7151, 0.6746], ["Ti", 0.1735, 0.505, 0.9011], ["O", 0.277, 0.0271, 0.9584], ["O", 0.9182, 0.4943, 0.4511], ["Ti", 0.77, 0.325, 0.5258], ["O", 0.04, 0.1652, 0.6834], ["O", 0.4941, 0.5967, 0.8248], ["O", 0.4967, 0.9735, 0.4677], ["O", 0.7617, 0.4916, 0.7557], ["O", 0.9594, 0.5947, 0.7949], ["O", 0.4838, 0.0096, 0.9159], ["O", 0.7504, 0.3592, 0.967], ["Si", 0.327, 0.322, 0.7423], ["O", 0.4206, 0.9339, 0.7679], ["O", 0.5418, 0.7804, 0.5134], ["O", 0.3708, 0.3637, 0.988], ["Si", 0.478, 0.8702, 0.6242], ["Si", 0.6795, 0.9997, 0.5844], ["O", 0.0693, 0.7627, 0.9598], ["Ti", 0.4239, 0.4664, 0.6547], ["O", 0.0069, 0.047, 0.4626], ["Si", 0.0202, 0.2882, 0.5657], ["O", 0.7438, 0.3292, 0.4625], ["O", 0.4857, 0.5919, 0.6852], ["O", 0.3896, 0.1963, 0.7603], ["Si", 0.4032, 0.1151, 0.6506], ["O", 0.615, 0.451, 0.9083], ["Si", 0.061, 0.9509, 0.778], ["O", 0.8913, 0.8666, 0.4295], ["O", 0.0642, 0.8045, 0.7772], ["O", 0.5843, 0.0082, 0.5451], ["O", 0.5583, 0.7506, 0.7438], ["O", 0.7596, 0.4971, 0.5169], ["O", 0.2109, 0.5135, 0.9557], ["O", 0.66, 0.9665, 0.767], ["Si", 0.9681, 0.0248, 0.8606], ["O", 0.9927, 0.9067, 0.8896], ["O", 0.1334, 0.7241, 0.582], ["O", 0.7358, 0.594, 0.9586], ["Si", 0.6203, 0.5918, 0.9262], ["Ti", 0.3404, 0.5363, 0.8182], ["Si", 0.366, 0.933, 0.9346], ["Ti", 0.3273, 0.0506, 0.7438], ["O", 0.527, 0.4075, 0.6146], ["O", 0.3096, 0.5265, 0.6213], ["O", 0.6222, 0.891, 0.6128], ["O", 0.1089, 0.6525, 0.8859], ["O", 0.6227, 0.3085, 0.5482], ["O", 0.6278, 0.6838, 0.8874], ["O", 0.381, 0.3633, 0.6983], ["Si", 0.0681, 0.5608, 0.6891], ["O", 0.2312, 0.1874, 0.4597], ["O", 0.6299, 0.1354, 0.4326], ["O", 0.0994, 0.4176, 0.6771], ["O", 0.9479, 0.327, 0.7322], ["O", 0.0043, 0.1606, 0.5918], ["O", 0.8346, 0.0307, 0.8367], ["Si", 0.0948, 0.0472, 0.5799], ["O", 0.751, 0.2162, 0.7694], ["O", 0.1104, 0.1259, 0.9959], ["O", 0.9022, 0.7415, 0.6271], ["O", 0.5456, 0.5366, 0.4584], ["Si", 0.274, 0.2569, 0.5814], ["Si", 0.7084, 0.3375, 0.9187], ["Ti", 0.752, 0.5187, 0.4646], ["O", 0.5109, 0.5245, 0.5405], ["O", 0.1086, 0.9538, 0.6166], ["Si", 0.0871, 0.6558, 0.7787], ["O", 0.5376, 0.1497, 0.6694], ["O", 0.6961, 0.1267, 0.6115], ["O", 0.7251, 0.2946, 0.681], ["Si", 0.5859, 0.0997, 0.9375], ["O", 0.9761, 0.2748, 0.9553], ["O", 0.1189, 0.5907, 0.7352], ["Si", 0.6073, 0.6849, 0.8375], ["Ti", 0.8621, 0.0039, 0.5147], ["O", 0.8344, 0.3381, 0.8922], ["O", 0.0485, 0.9967, 0.5348], ["O", 0.1269, 0.6695, 0.6615], ["Si", 0.0707, 0.2968, 0.7053], ["O", 0.2759, 0.8591, 0.9032], ["O", 0.8196, 0.1572, 0.5151], ["O", 0.931, 0.0101, 0.7563], ["O", 0.4135, 0.843, 0.9709], ["O", 0.6988, 0.0191, 0.956], ["Si", 0.9681, 0.2842, 0.9057], ["O", 0.7313, 0.9277, 0.4892], ["O", 0.3046, 0.4761, 0.8687], ["Si", 0.5512, 0.721, 0.6946], ["O", 0.7781, 0.0655, 0.6842], ["O", 0.3822, 0.318, 0.555], ["O", 0.1511, 0.3437, 0.5824], ["O", 0.5227, 0.1768, 0.9738]]}, "definitions": "The barrier for holes is the channel's valence edge less the insulator's, and that for electrons is the insulator's conduction edge less the channel's. By our own rule, the glass's valence edge passes over one filled level for every 20 anions, which in oxides usually puts it 0.2 to 0.7 eV under the highest, and with nitrogen can put it further. Its conduction edge passes over up to as many empty levels that are spread over fewer than ten atoms.", "notes_on_the_results": {"why_null": "Most of this design's stacks have no gap, so charge can cross their interfaces and pin the line-up. The mean barriers are left null, as are those of each stack with no gap."}, "run_times": ["r²SCAN and HSE06 on the channel's crystal in our DFT code (8 atoms): 26 s on 16 vCPUs (Intel Xeon).", "melt, quench and vibrations of the glass with PET-MAD, 6 runs (111 atoms): 844 to 1,694 s each on 4 vCPUs (AMD EPYC, Intel Xeon).", "r²SCAN relaxation of the glass in our DFT code, 6 runs (111 atoms): 128 to 650 s each on 16 vCPUs (AMD EPYC).", "levels of the glass in our DFT code, once with HSE06 and twice with dielectric-dependent PBE0, 6 runs (111 atoms): 292 to 588 s each on 16 vCPUs (AMD EPYC, Intel Xeon).", "melt and quench of the insulator on the channel with PET-MAD, 10 runs (224 atoms): 912 to 1,207 s each on 16 vCPUs (AMD EPYC, Intel Xeon).", "r²SCAN relaxation of the stack in our DFT code, 10 runs (224 atoms): 100 to 303 s each on 16 vCPUs (AMD EPYC, Intel Xeon)."]}